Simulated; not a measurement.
{"formula": "NpTa2N5", "space_group": "Cmcm", "property": "effective masses", "method": {"name": "r²SCAN without spin–orbit coupling or phonons, as the bare bands' conductivity masses, averaged over each edge's carriers at 300 K", "program": "The DFT code and BoltzTraP2 26.3.1", "known_error": "We have no test on magnets or on bands as narrow as its electrons', whose masses depend strongly on the functional, and whose real carriers often hop as small polarons."}, "notes": ["A carrier's mass is the harmonic mean over directions.", "The distance to the next band is the least at one k-point, among the states within 0.1 eV of the edge.", "The moments are held in their order, which a real crystal may have lost at 300 K. Another order, even of nearly the same energy, can halve or double a heavy mass.", "In reality an actinide's 5f bands are much changed by spin–orbit coupling and by correlation, which are left out, so the figures for any edge that is made of them are only a rough guide.", "The remaining notes are on the crystal's structure and ground state.", "A partly filled 5f shell has several states in r²SCAN, and a calculation can end in one that is up to 0.1 eV per atom above the lowest, with another gap and another ranking of the magnetic orders.", "The ground state's moments on neptunium are the spins alone, without the orbital moments that spin–orbit coupling brings. The real moments on neptunium, and their order, may be quite different, or they may vanish.", "r²SCAN puts the filled 5f levels of neptunium too high and the empty ones too low, so the real gap may be much wider than r²SCAN's.", "r²SCAN can choose the wrong magnetic order, or give one to a crystal that really has none."], "caution": "Some of these results are doubtful; see the notes after them.", "values": {"electron_mass_mₑ": 3.6, "electron_masses_by_direction_mₑ": {"along c": 2.6, "along b": 3.8, "along a": 5.5}, "electron_density_of_states_mass_mₑ": 3.5, "effective_density_of_conduction_states_at_300_K_per_cm3": 1.6e+20, "distance_to_the_next_conduction_band_of_its_spin_eV": 0.01, "hole_mass_mₑ": 1.6, "hole_masses_by_direction_mₑ": {"along a": 0.75, "along c": 2.1, "along b": 8.9}, "hole_density_of_states_mass_mₑ": 2.5, "effective_density_of_valence_states_at_300_K_per_cm3": 1e+20, "distance_to_the_next_valence_band_of_its_spin_eV": 0.03}, "structure": {"cell": {"a": 3.944, "b": 10.483, "c": 10.701}, "sites": [["Np", "4c", 0, 0.1898, 0.25], ["Ta", "8f", 0, 0.1345, 0.5631], ["N", "4c", 0, 0.7876, 0.25], ["N", "8f", 0, 0.0451, 0.1106], ["N", "8f", 0, 0.3061, 0.0688]], "relaxed_in": "r²SCAN", "starting_structure": "a calculated one from the Alexandria database"}, "ground_state": {"method": "r²SCAN", "program": "dft", "energy_above_hull_meV_per_atom": 80, "magnetic_order": "antiferromagnetic"}, "notes_on_the_results": {"notes": ["The gap of these bands, 0.69 eV, is well under HSE06's, 1.86, so their edges may be other states than the real ones, or have other shapes.", "The magnetic cell is twice as large as the crystal's primitive cell. That folds the bands, so the next band can be the same one, brought from another wavevector."]}, "run_times": {"this_property": ["r²SCAN single point with band energies, 6 runs (32 atoms, 90 k-points, spin-polarised): from 74 s (bands at 1 k-point) to 12 min (bands at 320 k-points) on 16 vCPUs, summing to 33 min.", "BoltzTraP2, band interpolation and Boltzmann transport (32 atoms, 16 bands, 550 irreducible k-points): 5 s on 4 vCPUs (AMD EPYC).", "Together these used 8.9 vCPU-hours."]}}